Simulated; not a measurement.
{"formula": "Ba3MgTa2O9", "space_group": "P-3m1", "property": "the electronic and static permittivities, Born charges and optical vibrations at Γ", "method": {"name": "the dielectric response, starting from the crystal as relaxed in r²SCAN0", "program": "our DFT code", "run_in": "r²SCAN0", "by_quantity": ["birefringence: r²SCAN0, of the electrons alone, at long wavelengths; in size", "refractive index: r²SCAN0, of the electrons alone, at long wavelengths"], "in_general": "Perturbation theory gives the electronic permittivity and, except in most magnets, the Born charges. Where it can't take the ground state's functional, another stands in. Harmonic vibrations give the ions' part. Against measurements, r²SCAN's electronic permittivity was typically 5% off (HSE06's 2%), at worst 31% high or 66% low, and the top frequency 3%. Across 120 crystals, r²SCAN's static permittivity was typically 4% off below 20, and 21% above. Our DFT code gives the electrons' response and force constants. A repeat uses VASP. Our own scripts take slopes where runs give only forces or Berry phases, impose symmetry and sum rules, find the modes, and apply Gonze and Lee's formulas.", "caveats": ["Our DFT code calculated the response to a field and the vibrations at Γ by perturbation theory in r²SCAN0, for the relaxed crystal. The force constants come from a coarser k-mesh than usual, and are corrected by the change that r²SCAN shows between the two. The field's k-mesh was a little too coarse. So the response is corrected by two thirds of the change that r²SCAN shows from that mesh to a converged one, since HSE06's electronic permittivity changed by about that share in our tests."]}, "structure": {"cell": {"a": 5.752, "c": 7.07}, "sites": [["Ba", "1a", 0, 0, 0], ["Ba", "2d", "1/3", "2/3", 0.3368], ["Mg", "1b", 0, 0, 0.5], ["Ta", "2d", "1/3", "2/3", 0.8232], ["O", "3e", 0.5, 0, 0], ["O", "6i", 0.1722, 0.8278, 0.6757]], "relaxed_in": "r²SCAN0", "starting_structure": "a measured one from the Crystallography Open Database"}, "values": {"electronic_permittivity": 3.9, "static_permittivity": 25.3, "refractive_index": 1.975, "birefringence": 0.02, "lowest_optical_vibration_at_Γ_in_cm⁻¹": 103, "highest_vibration_at_Γ_without_the_longitudinal_shift_in_cm⁻¹": 845, "highest_vibration_at_Γ_with_the_longitudinal_shift_in_cm⁻¹": 846}, "notes_on_the_results": {"notes": ["Our DFT code calculated the response to a field and the vibrations at Γ by perturbation theory in r²SCAN0, for the relaxed crystal. The force constants come from a coarser k-mesh than usual, and are corrected by the change that r²SCAN shows between the two. The field's k-mesh was a little too coarse. So the response is corrected by two thirds of the change that r²SCAN shows from that mesh to a converged one, since HSE06's electronic permittivity changed by about that share in our tests. Uncorrected, its mean is 3.88.", "Electronic permittivity ε∞, with the ions held: 3.92 in the plane of a and b and 3.85 along c, with a mean of 3.90. Well below the gap and above the vibrations, the mean gives a refractive index of 1.975, and the birefringence is 0.020, with the lower index for a field along c.", "Born charges in e, as means over directions: Ba1 +2.71 (principal values +2.20, +2.97 and +2.97), Ba2 +2.75, Mg +2.71, Ta +6.30, O1 −2.83 (principal values −4.78, −1.88 and −1.82), O2 −2.51 (principal values −3.53, −2.00 and −1.99).", "Static permittivity, with the ions free and the cell held: 27.3 in the plane of a and b and 21.2 along c, with a mean of 25.3. Of the 21.4 that the ions add to the mean, 10.5 comes from the vibration at 224 cm⁻¹ (kinetic energy 76% O and 24% Ta), 3.44 from that at 279 cm⁻¹ (61% O, 22% Mg and 16% Ta) and 3.13 from that at 140 cm⁻¹ (62% Ba, 23% Ta and 14% O). The lowest vibration that adds 0.1 or more is at 115 cm⁻¹ (91% Ba), and adds 0.14. The polar vibrations' mean frequency, weighted by what each adds and taken over inverse squares, is 198 cm⁻¹.", "Optical vibrations at Γ, without the longitudinal shift, run from 103 to 845 cm⁻¹, and number 42. The lowest one's kinetic energy is 92% Ba, and the highest one's 100% O. With the field that a long polar wave brings, the highest frequency in any direction is 846 cm⁻¹."]}, "run_times": {"this_calculation": ["Our DFT code, r²SCAN0 DFPT Γ-point phonons with their ground state (15 atoms, 18 k-points): 6.0 min on 16 vCPUs (AMD EPYC).", "Our DFT code, r²SCAN DFPT Γ-point phonons with their ground state (15 atoms, 18 k-points): 2.0 min on 4 vCPUs (AMD EPYC).", "Our DFT code, r²SCAN DFPT Γ-point phonons with their ground state (15 atoms, 4×4×4 k-mesh): 2.5 min on 16 vCPUs (AMD EPYC).", "Our DFT code, r²SCAN0 single point (15 atoms, 18 k-points): 23 s on 16 vCPUs (Intel Xeon).", "Our DFT code, r²SCAN0 DFPT permittivity and Born charges with their ground state (15 atoms, 18 k-points): 2.7 min on 16 vCPUs (Intel Xeon).", "Our DFT code, r²SCAN DFPT permittivity and Born charges with their ground state (15 atoms, 18 k-points): 54 s on 4 vCPUs (Intel Xeon).", "Our DFT code, r²SCAN DFPT permittivity and Born charges with their ground state (15 atoms, 4×4×4 k-mesh, 4×4×4 k-mesh for the field's response in a reduced basis): 98 s on 16 vCPUs (AMD EPYC).", "Together these used 3.7 vCPU-hours."]}}